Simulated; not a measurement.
{"formula": "Fr2EuAgBr6", "space_group": "Fm-3m", "property": "band gap", "method": {"name": "HSE06, without phonons or spin–orbit coupling", "program": "dft", "known_error": "We have no test on trivalent europium, whose empty 4f level may set the gap, and in our tests on three chalcogenides of divalent europium, whose gaps start from 4f levels, HSE06 was 1 to 1.5 eV narrower than the measured gap."}, "notes": ["HSE06 with spin–orbit coupling isn't set up here for magnets.", "Spin–orbit coupling, which is left out, splits a partly filled f shell, and may change this gap markedly.", "The remaining notes are on the crystal's structure and ground state.", "Nearly all the compounds of Fr from which the hull is built are copies of like elements' compounds, so a missing competing phase is likelier than usual.", "r²SCAN can make the volume of a compound of divalent Eu 5% too small. It also binds trivalent Eu too weakly, by about 0.6 eV for each Eu atom beyond its usual error, in our test against measurement."], "caution": "Some of these results are doubtful; see the notes after them.", "structure": {"cell": {"a": 11.256}, "sites": [["Fr", "8c", 0.25, 0.25, 0.25], ["Ag", "4a", 0, 0, 0], ["Eu", "4b", 0.5, 0.5, 0.5], ["Br", "24e", 0.2469, 0, 0]], "relaxed_in": "r²SCAN+rVV10", "starting_structure": "a guess, made by putting other elements into another crystal's structure, with its cell estimated from like compounds, by learned potentials and a fit to DFT's volumes"}, "values": {"band_gap_eV": 0.69, "gap_type": "direct", "valence_top_at": "L", "conduction_bottom_at": "L", "least_direct_gap_eV": 0.69, "band_gap_with_spin_orbit_eV": null}, "ground_state": {"method": "r²SCAN+rVV10", "program": "dft", "energy_above_hull_meV_per_atom": 0, "band_gap_eV": 0.0, "band_gap_with_spin_orbit_eV": 0.0, "magnetic_order": "ferromagnetic"}, "notes_on_the_results": {"notes": ["Both edges belong to the majority spin.", "HSE06's state is the lower of two that were found with the d or f orbitals filled differently, by 57 meV per atom.", "The structure was relaxed as a metal's, since r²SCAN+rVV10 leaves it no gap.", "The remaining notes are on the crystal's structure and ground state.", "Its Eu has a moment of about 6 μB, which marks it as trivalent, or nearly so. The real trivalent ion has no moment in its ground state, since its orbital moment, which is left out here, cancels its spin. r²SCAN+rVV10 also puts its one empty majority-spin 4f level at or just above the Fermi level, which closes any real gap or makes it far too narrow.", "A distortion to a lower symmetry strains the crystal by up to 0.6% and shifts atoms by up to 0.02 Å, which is averaged out in the structure that is given.", "r²SCAN puts europium's filled 4f states too high, which often closes a gap, and then makes its magnetic order unreliable. In that functional the crystal's electrons nearly fill whole bands, so the real one may well be a semiconductor.", "r²SCAN+rVV10 can choose the wrong magnetic order in a metal."]}, "run_times": {"this_property": ["HSE06 single point with band energies (10 atoms, 50 k-points, bands at 5 k-points, spin-polarised): 7.0 min on 32 vCPUs (AMD EPYC).", "PBEsol+U single point, 2 runs (10 atoms, 2×2×2 k-mesh, spin-polarised): 6 to 12 s each on 4 vCPUs (AMD EPYC).", "PBEsol+U search for the lowest filling of the orbitals (10 atoms, 2×2×2 k-mesh, spin-polarised, light settings): 3.5 min on 4 vCPUs (AMD EPYC).", "HSE06 single point with band energies, 2 runs (10 atoms, 50 k-points, spin-polarised): 70 s (bands at 9 k-points) and 71 s (bands at 5 k-points) on 32 vCPUs (Intel Xeon).", "Together these used 5.2 vCPU-hours."]}}